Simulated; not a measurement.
{"formula": "Ca2SiO4", "space_group": "I4/mmm", "property": "electronic permittivity and Born charges", "method": {"name": "HSE06 perturbation theory, with the ions held, on the structure from r²SCAN", "program": "dft", "known_error": "In our tests of HSE06 on 19 crystals without moments, the electronic permittivity was typically 2% from the measured one, and at worst 35% too low."}, "notes": ["The indices and the reflectance, at normal incidence, hold well below the gap and above the vibrations, and the polarisability is by Clausius and Mossotti's relation. A single permittivity is a mean over directions, and the single index and the reflectance follow from the mean electronic permittivity. The principal indices are listed lowest first, and the birefringence is their spread.", "Tensors have x along a and y in the plane of a and b, and a Born tensor is that of the atom at its site's listed position, with a row for each direction of the field. An element's sites are numbered in the structure's order.", "The structure's stability wasn't tested in HSE06.", "The remaining notes are on the crystal's structure and ground state.", "The gap in r²SCAN is typically 20 to 30% too narrow, by our tests."], "values": {"electronic_permittivity": 3.36, "refractive_index": 1.83, "principal_refractive_indices": [1.834, 1.834, 1.835], "birefringence": 0.001, "reflectance_below_the_gap": 0.087, "electronic_polarisability_Å3_per_formula_unit": 7.79, "electronic_permittivity_tensor": [[3.36, 0, 0], [0, 3.36, 0], [0, 0, 3.37]], "born_charges_e": [{"site": "Ca", "mean": 2.42, "tensor": [[2.37, 0, 0], [0, 2.37, 0], [0, 0, 2.51]]}, {"site": "Si", "mean": 3.96, "tensor": [[4.1, 0, 0], [0, 4.1, 0], [0, 0, 3.69]]}, {"site": "O1", "mean": -2.23, "tensor": [[-1.84, 0, 0], [0, -3.1, 0], [0, 0, -1.75]]}, {"site": "O2", "mean": -2.17, "tensor": [[-1.95, 0, 0], [0, -1.95, 0], [0, 0, -2.61]]}]}, "measured": ["Measured on Ca2SiO4 (β (larnite), P21/c): refractive index 1.715 (at 589 nm).", "Measured on Ca2SiO4 (β, P21/c): size of the birefringence 0.016.", "Measured on Ca2SiO4 (larnite, P21/c): size of the birefringence 0.023 (at 589 nm)."], "structure": {"cell": {"a": 3.567, "c": 11.637}, "sites": [["Ca", "4e", 0, 0, 0.3538], ["Si", "2a", 0, 0, 0], ["O", "4c", 0, 0.5, 0], ["O", "4e", 0, 0, 0.1553]], "relaxed_in": "r²SCAN", "starting_structure": "a calculated one from the Materials Project"}, "ground_state": {"method": "r²SCAN", "program": "dft", "energy_above_hull_meV_per_atom": 153, "magnetic_order": "none"}, "notes_on_the_results": {"notes": ["The remaining notes are on the crystal's structure and ground state.", "The crystal lies 153 meV per atom above another structure of this formula, a measured one (COD 9014595) in space group Pnma."]}, "run_times": {"this_property": ["HSE06 single point (7 atoms, 32 k-points): 7 s on 16 vCPUs (AMD EPYC).", "HSE06 DFPT permittivity and Born charges with their ground state (7 atoms, 32 k-points, 128-point k-mesh for the field's response in a reduced basis, 1,280-point k-mesh for the sum of the electric susceptibility, 4×4×4 k-mesh for the exact exchange in that response): 7.1 min on 32 vCPUs (AMD EPYC).", "Together these used 3.8 vCPU-hours."]}}